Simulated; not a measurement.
{"formula": "Ca5AgO6", "space_group": "C2/m", "property": "surface energy and band edges", "of": {"face": "(1 3 1)", "termination": "Ca5AgO6, with Ca5AgO6 at 2.35 Å beneath it as cut"}, "method": {"name": "r²SCAN on a slab, with HSE06 for the band edges that are marked so", "program": "dft", "known_error": "Magnets with a gap are untested, and on ten faces of other crystals ionisation energies were on average 0.8 eV too low in r²SCAN and 0.4 eV off in HSE06, and up to 1.7 and 1.1 too low."}, "notes": ["The slab was started in the crystal's magnetic order, and no other was tried at the face.", "The band edges are the crystal's own, and leave out the face's states in the gap.", "The moments are sizes, for each element's outermost atoms, however deep those lie. Each is within a sphere whose radius is about 0.4 of its atom's shortest bond, so a change in that bond at the face changes the value by that alone.", "The cut breaks 14.4 Ca–O (2.32 to 2.40 Å) and 2.9 Ag–O (2.33 Å) bonds per nm², for the two new faces together.", "The slab's atoms weren't shaken in DFT, so any distortion that orders the orbitals at the face may have been missed. In our tests with a U on six faces whose ions have a choice of orbitals, shaking lowered two surface energies, by 12 and 23%.", "The slab is bare and stoichiometric. A learned potential (PET-OMat) chose its cut and starting positions, from which r²SCAN relaxed it, with its middle held. A reconstruction may have been missed.", "The remaining notes are on the crystal's structure and ground state.", "r²SCAN can choose the wrong magnetic order, or give one to a crystal that really has none."], "caution": "The crystal's structure or ground state is in some doubt; see the notes after the results.", "structure": {"cell": {"a": 5.944, "b": 9.978, "c": 5.945, "beta": 112.01}, "sites": [["Ag", "2a", 0, 0, 0], ["Ca", "2d", 0, 0.5, 0.5], ["Ca", "4g", 0, 0.3359, 0], ["Ca", "4h", 0, 0.1619, 0.5], ["O", "4i", 0.2662, 0, 0.7306], ["O", "8j", 0.2445, 0.1669, 0.2465]], "relaxed_in": "r²SCAN", "starting_structure": "a calculated one from the Alexandria database", "slab": {"atoms": 192, "thickness_A": 18.8, "surface_cell": {"a": 10.22, "b": 14.2, "gamma": 73.4}}}, "values": {"surface_energy_J_per_m2": 0.76, "ionisation_energy_eV": 3.96, "electron_affinity_eV": 3.34, "ionisation_energy_hse06_eV": 4.57, "electron_affinity_hse06_eV": 2.92, "gap_at_face_eV": 0.41, "empty_surface_states_below_conduction_bottom_eV": 0.21, "tensile_surface_stress_averaged_over_directions_N_per_m": 3.0, "outer_atoms_move_out_from_slab_middle_A": {"Ca": 0.0, "O": 0.0, "Ag": 0.02}, "moment_within_spheres_of_topmost_atoms_μB": {"Ag": 0.33}, "their_moment_within_spheres_in_the_crystal_μB": {"Ag": 0.37}}, "ground_state": {"method": "r²SCAN", "program": "dft", "energy_above_hull_meV_per_atom": 40, "magnetic_order": "antiferromagnetic"}, "notes_on_the_results": {"notes": ["The remaining notes are on the crystal's structure and ground state.", "Without a U, the gap in r²SCAN of a compound with moments on an open d shell can be several times too narrow."]}, "run_times": {"this_property": ["The learned potential PET-OMat, first guess at the structure, which DFT may not use (24 atoms): 9 s on 4 vCPUs (Intel Xeon).", "The learned potential PET-OMat, screening and relaxations of candidate slabs, 5 runs: from 9 s (at most 96 atoms) to 3.7 min (at most 96 atoms, 12 faces) on 16 vCPUs (Intel Xeon), summing to 7.0 min.", "r²SCAN relaxation in a fixed cell, 6 runs (spin-polarised, cell with vacuum): from 96 s (96 atoms, 8 k-points, 5 steps) to 7.4 min (192 atoms, 6 k-points, 5 steps) on 16 vCPUs (AMD EPYC), summing to 22 min.", "r²SCAN single point, 12 runs (spin-polarised): from 20 s (24 atoms, 90 k-points) to 4.9 min (192 atoms, 9 k-points, cell with vacuum) on 16 vCPUs (AMD EPYC), summing to 22 min.", "r²SCAN single point with band energies, 4 runs (spin-polarised): from 12 s (24 atoms, 75 k-points, bands at 1 k-point) to 8.9 min (192 atoms, 9 k-points, bands at 12 k-points, cell with vacuum) on 16 vCPUs (AMD EPYC), summing to 23 min.", "r²SCAN single point with band energies (24 atoms, 30 k-points, bands at 1 k-point, spin-polarised): 38 s on 4 vCPUs (AMD EPYC).", "HSE06 single point with band energies (24 atoms, 30 k-points, bands at 6 k-points, spin-polarised): 39 s on 16 vCPUs (AMD EPYC).", "HSE06 single point, 3 runs (spin-polarised, cell with vacuum): from 6.6 min (96 atoms, 3 k-points) to 15 min (120 atoms, 4 k-points) on 16 vCPUs (AMD EPYC), summing to 35 min.", "Together these used 29 vCPU-hours.", "These runs were for 3 cuts of its faces together."]}}